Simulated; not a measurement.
{"formula": "K6Br2Cl3F", "space_group": "C2/m", "property": "orbital make-up of the electronic states", "method": {"name": "r²SCAN+rVV10, with Löwdin's projections of the states", "program": "our DFT code", "known_error": "In our tests on 61 crystals, our DFT code and VASP agreed within 0.05 eV on a centre and 1 point on a share nine times in ten, but another choice of orbitals often changes a share by 10 to 60% of itself, and typically moves a centre by 0.1 eV, or by 0.3 for an early metal's d and 0.7 for a metal's p."}, "notes": ["Our DFT code projects the states on free atoms' orbitals, made orthogonal by Löwdin's method, and our own script averages over energy, so counts and shares are approximate.", "A shell's centre is the mean energy of the middle 80% of its filled states, over all its element's atoms, and its marks are the means around their 10% and 90% points. Its count includes its share of the bonds, so a formally empty shell has one too.", "What a shell has below the lowest energy that is counted, as in the 2s bands of N, O and F, is left out, so its count can be short.", "Energies are from the valence-band top, and states are counted down to −12 eV, or −17 for K 3p. A shell may have gaps between its marks, so its centre is a mean and needn't be a level. Weight in a distant band can pull a mark far out, and the centre too.", "The shares of the highest filled and the lowest empty state are means over any states that are degenerate with them. Those within 0.3 eV can differ, since a flatter band nearby can outweigh that state.", "These states are calculated without spin–orbit coupling, which would split Br 4p.", "The remaining notes are on the crystal's structure and ground state.", "The gap of a halide in r²SCAN+rVV10 is typically 25 to 35% too narrow, by our tests."], "caution": "Some of these results are doubtful; see the notes after them.", "structure": {"cell": {"a": 19.095, "b": 4.383, "c": 8.832, "beta": 103.25}, "sites": [["K", "4i", 0.1531, 0, 0.5683], ["K", "4i", 0.1636, 0, 0.094], ["K", "4i", 0.496, 0, 0.722], ["Br", "4i", 0.3353, 0, 0.1688], ["Cl", "2a", 0, 0, 0], ["Cl", "4i", 0.3307, 0, 0.66], ["F", "2c", 0, 0, 0.5]], "relaxed_in": "r²SCAN+rVV10", "starting_structure": "a calculated one from the Alexandria database"}, "values": {"filled_shells": {"K 3p": {"electrons_per_atom": 6.0, "centre_eV": -11.27, "lower_mark_eV": -11.5, "upper_mark_eV": -11.0}, "Br 4p": {"electrons_per_atom": 5.8, "centre_eV": -0.46, "lower_mark_eV": -1.0, "upper_mark_eV": -0.2}, "Cl 3p": {"electrons_per_atom": 5.8, "centre_eV": -0.83, "lower_mark_eV": -1.2, "upper_mark_eV": -0.4}, "F 2p": {"electrons_per_atom": 5.8, "centre_eV": -1.14, "lower_mark_eV": -1.3, "upper_mark_eV": -0.9}}, "shares_within_0.3_eV_of_the_valence_band_top_percent": {"Br 4p": 79, "Cl 3p": 19, "the rest": 2}, "shares_within_0.3_eV_of_the_conduction_band_bottom_percent": {"Cl 3p": 1, "Br 4p": 1, "the rest": 98}, "shares_of_the_highest_filled_state_percent": {"Br 4p": 87, "Cl 3p": 11, "the rest": 1}, "shares_of_the_lowest_empty_state_percent": {"the rest": 100}}, "ground_state": {"method": "r²SCAN+rVV10", "program": "our DFT code", "energy_above_hull_meV_per_atom": 49, "magnetic_order": "none"}, "notes_on_the_results": {"notes": ["The highest energy at which K 3p holds most of the states is −10.88 eV, and the next band begins 9.40 eV above that.", "The rest of the states lies in shells that aren't named, such as most elements' outer s, or in no orbital, as between the atoms. At the conduction-band bottom it is so large that the named shells are a poor description. Most metals' empty p shells aren't projected on, so their neighbours' counts and shares take in part of that weight."]}, "run_times": {"this_property": ["Our DFT code, r²SCAN+rVV10 single point with density of states (12 atoms, 108 k-points, 1,183-point k-mesh for the density of states): 73 s on 16 vCPUs (Intel Xeon)."]}}